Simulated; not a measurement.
{"material": "amorphous Sb₄₅Se₅₅", "nominal_atomic_percent": {"Sb": 45.0, "Se": 55.0}, "how_its_cells_were_made": "A learned potential (a NEP) cooled 6 melts of about 100 atoms (starting temperature 1200 K) at 0.7 to 2.1 K/ps, under 0.3 GPa, and another, PET-MAD, annealed them. VASP, in r²SCAN+rVV10 without spin, then relaxed each glass's atoms and volume at 0 K. The melts were cooled under a load, which was chosen to bring six trial glasses near their measured densities. So fast a quench leaves more disorder than a real glass has, and the composition may really crystallise or unmix.", "cell": "Number 3 of 6. One cell's values scatter about the glass's.", "atoms_in_the_cell": {"Sb": 44, "Se": 54}, "structure": {"method": "A learned potential's quench, last relaxed in r²SCAN+rVV10 by our DFT code.", "cubic_cell_side_angstrom": 14.492, "positions_angstrom": {"Sb": [[14.33, 13.82, 0.93], [6.78, 1.66, 0.34], [3.33, 10.88, 10.62], [7.13, 11.11, 5.88], [9.7, 8.39, 10.86], [3.27, 5.85, 10.71], [7.11, 14.49, 9.04], [9.06, 14.04, 2.74], [6.72, 12.3, 12.85], [2.12, 3.18, 7.78], [13.54, 4.3, 5.0], [2.35, 0.65, 10.91], [13.29, 9.96, 10.42], [9.38, 9.39, 3.61], [9.89, 6.89, 0.56], [13.78, 7.93, 2.07], [14.45, 12.09, 7.52], [7.52, 10.11, 9.78], [7.75, 6.93, 3.76], [4.64, 2.57, 11.09], [3.9, 10.14, 3.1], [11.65, 1.83, 14.16], [0.0, 11.24, 3.75], [9.06, 2.06, 8.53], [4.23, 9.09, 7.63], [8.07, 8.46, 13.5], [5.73, 5.34, 14.06], [13.98, 5.69, 13.31], [3.06, 13.13, 5.78], [13.52, 6.57, 8.46], [11.28, 9.26, 1.39], [8.83, 11.03, 14.43], [3.28, 12.58, 13.98], [2.06, 8.71, 13.48], [3.16, 6.39, 4.97], [1.88, 4.4, 1.78], [11.74, 4.27, 8.78], [9.77, 4.68, 5.86], [10.22, 12.72, 7.64], [4.16, 0.83, 2.85], [13.03, 2.39, 10.66], [12.36, 0.48, 4.02], [8.89, 4.35, 11.9], [6.01, 4.97, 7.57]], "Se": [[10.9, 5.92, 12.84], [5.1, 10.2, 12.55], [6.08, 7.73, 0.56], [9.02, 0.25, 0.12], [10.88, 10.43, 11.93], [6.84, 1.23, 11.44], [13.21, 6.73, 5.85], [1.66, 7.88, 10.96], [1.46, 3.9, 10.25], [3.41, 6.11, 8.13], [4.85, 12.42, 3.99], [1.72, 0.63, 8.39], [6.0, 8.06, 9.22], [9.44, 5.46, 9.59], [12.71, 14.11, 13.38], [5.19, 8.39, 5.25], [2.08, 5.66, 13.73], [10.67, 1.87, 11.63], [12.79, 12.37, 9.54], [5.66, 13.13, 0.6], [11.02, 0.77, 7.5], [13.25, 5.45, 1.37], [13.99, 8.73, 14.09], [9.08, 13.06, 9.99], [13.96, 3.0, 13.12], [7.62, 10.85, 2.28], [3.11, 6.67, 2.38], [4.27, 3.32, 1.98], [10.17, 1.77, 3.55], [1.29, 11.09, 12.26], [7.8, 2.96, 6.37], [4.92, 2.59, 8.52], [3.9, 1.08, 5.43], [2.06, 0.37, 0.02], [7.86, 4.1, 0.47], [13.9, 3.0, 7.19], [1.58, 4.0, 4.52], [2.11, 11.04, 1.29], [12.82, 11.11, 5.75], [5.08, 4.59, 5.16], [8.19, 13.49, 6.07], [5.3, 11.55, 7.67], [4.22, 13.33, 10.85], [1.03, 13.6, 4.11], [6.76, 1.44, 2.95], [6.69, 5.86, 11.7], [8.83, 9.96, 7.54], [11.73, 8.5, 8.76], [11.57, 12.91, 2.68], [8.34, 6.79, 6.33], [0.81, 9.88, 8.45], [13.72, 1.63, 2.0], [2.0, 9.95, 4.91], [9.7, 5.18, 3.36]]}}, "density": {"method": "The volume that VASP's r²SCAN+rVV10 gave after the learned potential's quench.", "known_error": "It was about 4% under the measured density in 32 chalcogenide glasses and films.", "g_per_cm3": 5.25}, "thermal_conductivity": {"method": "Calculated by the harmonic theory of Allen and Feldman, in r²SCAN+rVV10 without spin, by our plane-wave PAW DFT code. That relaxed the cell's atoms again at its volume, to 0.003 eV/Å, and found its force constants by perturbation theory, at 300 eV and Γ. They were interpolated to 4×4×4 wavevectors, with the long-ranged forces of the Born charges. A mode's diffusivity sums its couplings to the others by the heat flux, and we gave that sum's delta function a Gaussian's standard deviation of 0.34 meV, which is four spacings of the lower half of the modes. The modes have Bose–Einstein statistics, and the structure is frozen at every temperature. Anharmonicity, the long free paths of sound waves, any electrons' heat and a film's interfaces are left out.", "known_error": "It usually reads low, and it failed its check on changes. For about 35 chalcogenide glasses and films at room temperature, it gave a median of about 0.75 of the measured value, and 0.6 to 1.15 for eight in ten. Most bulk selenides read about 0.7, as did Ge₂Sb₂Te₅, the best-measured film, while one laboratory's films and two Te-rich glasses mostly read high. It followed the changes among bulk Ge–Ga–Se glasses, but among like tellurides it did worse than assuming none. Other temperatures are unchecked, and many such glasses soften or crystallise below 600 K.", "at_300_k_w_per_m_k": 0.172, "along_x_y_and_z_at_300_k_w_per_m_k": [0.172, 0.169, 0.176], "by_temperature_w_per_m_k": {"100 K": 0.153, "150 K": 0.164, "200 K": 0.169, "250 K": 0.171, "300 K": 0.172, "400 K": 0.174, "500 K": 0.174, "600 K": 0.174}}, "dielectric_response": {"method": "Perturbation theory in r²SCAN+rVV10 by our DFT code, on one shifted k-point, with the ions' part from the harmonic modes at Γ. One soft mode can dominate that part in a cell.", "known_error": "These weren't checked against measurements, and defect levels in a quenched cell's gap can inflate them. In 99 chalcogenide cells the electronic constant was a median 6% above that of a method in VASP, and the static one 9%. In this cell, the program warned that the k-points may be too few for this response.", "electronic_dielectric_constant": 11.6, "static_dielectric_constant": 28.8, "mean_born_charges_e": {"Sb": 2.77, "Se": -2.25}}, "notes_on_the_results": {"remarks": ["1 of the 6 melts showed Bragg peaks at first, and ended amorphous only when cooled again, faster."]}, "run_times": ["r²SCAN+rVV10 relaxation, perturbation theory with a field and Allen–Feldman sums in our DFT code (98 atoms): 1,147 s on 16 vCPUs (AMD EPYC)."]}